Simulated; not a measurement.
{"formula": "C10H22PPt", "space_group": "P-1", "property": "electric field gradients and quadrupole couplings", "method": {"name": "r²SCAN+rVV10", "program": "dft", "known_error": "In our tests on 74 crystals, 83 quadrupole couplings of various elements lay typically 10% from the measured ones, and within 25% four times in five, though small ones can be far off."}, "notes": ["The gradients are for atoms at rest. Vzz is the tensor's principal value of largest size. A coupling is the size of eQVzz/h, for the isotope's tabulated quadrupole moment Q (Stone, IAEA, INDC(NDS)-0833, 2021). A site's number counts its element's sites in the structure's order.", "Spin–orbit coupling is left out, which can move the gradients at and beside Pt. In our tests it moved some heavy elements' by next to nothing, and Bi's in Bi₂Se₃ by over half.", "Our tests had no ²H. Where water or a CH₃, NH₃ or NH₄ group turns, a measured coupling is an average, and can be far smaller.", "The remaining notes are on the crystal's structure and ground state.", "In a crystal of molecules, the gap in r²SCAN+rVV10 was typically 35 to 45% narrower than by G₀W₀ in our tests."], "structure": {"cell": {"a": 7.821, "b": 8.045, "c": 9.78, "alpha": 93.83, "beta": 95.75, "gamma": 109.31}, "sites": [["Pt", "2i", 0.1167, 0.1095, 0.4301], ["C", "2i", -0.0066, 0.3002, 0.8793], ["C", "2i", 0.0479, 0.3262, 0.7344], ["C", "2i", 0.1206, 0.6819, 0.3641], ["C", "2i", 0.243, 0.2282, 0.2641], ["C", "2i", 0.193, 0.5085, 0.733], ["C", "2i", 0.2361, 0.0063, 0.9001], ["C", "2i", 0.3486, 0.3159, 0.3927], ["C", "2i", 0.3116, 0.1105, 0.7812], ["C", "2i", 0.3925, 0.9994, 0.6916], ["C", "2i", 0.4614, 0.2853, 0.839], ["P", "2i", 0.1199, 0.1397, 0.6648], ["H", "2i", -0.0711, 0.3967, 0.9087], ["H", "2i", 0.1046, 0.8321, 0.1175], ["H", "2i", 0.0865, 0.6622, 0.4688], ["H", "2i", 0.1696, 0.5762, 0.3277], ["H", "2i", 0.1111, 0.3202, 0.9568], ["H", "2i", 0.1624, 0.2933, 0.2057], ["H", "2i", 0.1361, 0.8771, 0.861], ["H", "2i", 0.2304, 0.809, 0.368], ["H", "2i", 0.1318, 0.6101, 0.7555], ["H", "2i", 0.239, 0.5244, 0.6315], ["H", "2i", 0.1707, 0.0756, 0.9656], ["H", "2i", 0.2881, 0.875, 0.6465], ["H", "2i", 0.2913, 0.1422, 0.2002], ["H", "2i", 0.3499, 0.4466, 0.429], ["H", "2i", 0.3123, 0.534, 0.8095], ["H", "2i", 0.3484, -0.0146, 0.965], ["H", "2i", 0.4533, 0.0704, 0.6075], ["H", "2i", 0.4222, 0.7438, 0.1095], ["H", "2i", 0.4735, 0.2905, 0.4263], ["H", "2i", 0.4152, 0.3597, 0.916], ["H", "2i", 0.4985, 0.9685, 0.756], ["H", "2i", 0.4901, 0.6304, 0.242]], "relaxed_in": "r²SCAN+rVV10", "starting_structure": "a measured one from the Crystallography Open Database"}, "values": {"sites": {"Pt": {"Vzz_1e21_V_per_m2": null}, "C1": {"Vzz_1e21_V_per_m2": 0.63, "asymmetry": 0.38}, "C2": {"Vzz_1e21_V_per_m2": 0.71, "asymmetry": 0.15}, "C3": {"Vzz_1e21_V_per_m2": 0.92, "asymmetry": 0.22}, "C4": {"Vzz_1e21_V_per_m2": 1.66, "asymmetry": 0.22}, "C5": {"Vzz_1e21_V_per_m2": 0.82, "asymmetry": 0.19}, "C6": {"Vzz_1e21_V_per_m2": 0.76, "asymmetry": 0.39}, "C7": {"Vzz_1e21_V_per_m2": 1.73, "asymmetry": 0.13}, "C8": {"Vzz_1e21_V_per_m2": 0.65, "asymmetry": 0.13}, "C9": {"Vzz_1e21_V_per_m2": 0.86, "asymmetry": 0.28}, "C10": {"Vzz_1e21_V_per_m2": 0.73, "asymmetry": 0.24}, "P": {"Vzz_1e21_V_per_m2": 3.51, "asymmetry": 0.12}, "H1": {"Vzz_1e21_V_per_m2": 2.76, "asymmetry": 0.03, "Vzz_axis": "towards a neighbouring C", "isotope": "2H", "quadrupole_coupling_size_MHz": 0.191, "highest_NQR_line_MHz": 0.144}, "H2": {"Vzz_1e21_V_per_m2": 2.81, "asymmetry": 0.02, "Vzz_axis": "towards a neighbouring C", "isotope": "2H", "quadrupole_coupling_size_MHz": 0.194, "highest_NQR_line_MHz": 0.146}, "H3": {"Vzz_1e21_V_per_m2": 2.77, "asymmetry": 0.03, "Vzz_axis": "towards a neighbouring C", "isotope": "2H", "quadrupole_coupling_size_MHz": 0.191, "highest_NQR_line_MHz": 0.145}, "H4": {"Vzz_1e21_V_per_m2": 2.77, "asymmetry": 0.04, "Vzz_axis": "towards a neighbouring C", "isotope": "2H", "quadrupole_coupling_size_MHz": 0.191, "highest_NQR_line_MHz": 0.145}, "H5": {"Vzz_1e21_V_per_m2": 2.81, "asymmetry": 0.02, "Vzz_axis": "towards a neighbouring C", "isotope": "2H", "quadrupole_coupling_size_MHz": 0.194, "highest_NQR_line_MHz": 0.147}, "H6": {"Vzz_1e21_V_per_m2": 2.93, "asymmetry": 0.06, "Vzz_axis": "towards a neighbouring C", "isotope": "2H", "quadrupole_coupling_size_MHz": 0.202, "highest_NQR_line_MHz": 0.155}, "H7": {"Vzz_1e21_V_per_m2": 2.83, "asymmetry": 0.03, "Vzz_axis": "towards a neighbouring C", "isotope": "2H", "quadrupole_coupling_size_MHz": 0.196, "highest_NQR_line_MHz": 0.148}, "H8": {"Vzz_1e21_V_per_m2": 2.77, "asymmetry": 0.03, "Vzz_axis": "towards a neighbouring C", "isotope": "2H", "quadrupole_coupling_size_MHz": 0.192, "highest_NQR_line_MHz": 0.145}, "H9": {"Vzz_1e21_V_per_m2": 2.76, "asymmetry": 0.04, "Vzz_axis": "towards a neighbouring C", "isotope": "2H", "quadrupole_coupling_size_MHz": 0.191, "highest_NQR_line_MHz": 0.145}, "H10": {"Vzz_1e21_V_per_m2": 2.82, "asymmetry": 0.03, "Vzz_axis": "towards a neighbouring C", "isotope": "2H", "quadrupole_coupling_size_MHz": 0.195, "highest_NQR_line_MHz": 0.147}, "H11": {"Vzz_1e21_V_per_m2": 2.82, "asymmetry": 0.03, "Vzz_axis": "towards a neighbouring C", "isotope": "2H", "quadrupole_coupling_size_MHz": 0.195, "highest_NQR_line_MHz": 0.148}, "H12": {"Vzz_1e21_V_per_m2": 2.79, "asymmetry": 0.03, "Vzz_axis": "towards a neighbouring C", "isotope": "2H", "quadrupole_coupling_size_MHz": 0.193, "highest_NQR_line_MHz": 0.146}, "H13": {"Vzz_1e21_V_per_m2": 2.97, "asymmetry": 0.07, "Vzz_axis": "towards a neighbouring C", "isotope": "2H", "quadrupole_coupling_size_MHz": 0.205, "highest_NQR_line_MHz": 0.158}, "H14": {"Vzz_1e21_V_per_m2": 2.96, "asymmetry": 0.06, "Vzz_axis": "towards a neighbouring C", "isotope": "2H", "quadrupole_coupling_size_MHz": 0.205, "highest_NQR_line_MHz": 0.157}, "H15": {"Vzz_1e21_V_per_m2": 2.85, "asymmetry": 0.03, "Vzz_axis": "towards a neighbouring C", "isotope": "2H", "quadrupole_coupling_size_MHz": 0.197, "highest_NQR_line_MHz": 0.149}, "H16": {"Vzz_1e21_V_per_m2": 2.76, "asymmetry": 0.04, "Vzz_axis": "towards a neighbouring C", "isotope": "2H", "quadrupole_coupling_size_MHz": 0.191, "highest_NQR_line_MHz": 0.145}, "H17": {"Vzz_1e21_V_per_m2": 2.8, "asymmetry": 0.03, "Vzz_axis": "towards a neighbouring C", "isotope": "2H", "quadrupole_coupling_size_MHz": 0.194, "highest_NQR_line_MHz": 0.147}, "H18": {"Vzz_1e21_V_per_m2": 2.75, "asymmetry": 0.03, "Vzz_axis": "towards a neighbouring C", "isotope": "2H", "quadrupole_coupling_size_MHz": 0.19, "highest_NQR_line_MHz": 0.144}, "H19": {"Vzz_1e21_V_per_m2": 2.92, "asymmetry": 0.06, "Vzz_axis": "towards a neighbouring C", "isotope": "2H", "quadrupole_coupling_size_MHz": 0.202, "highest_NQR_line_MHz": 0.155}, "H20": {"Vzz_1e21_V_per_m2": 2.82, "asymmetry": 0.02, "Vzz_axis": "towards a neighbouring C", "isotope": "2H", "quadrupole_coupling_size_MHz": 0.195, "highest_NQR_line_MHz": 0.147}, "H21": {"Vzz_1e21_V_per_m2": 2.79, "asymmetry": 0.03, "Vzz_axis": "towards a neighbouring C", "isotope": "2H", "quadrupole_coupling_size_MHz": 0.193, "highest_NQR_line_MHz": 0.146}, "H22": {"Vzz_1e21_V_per_m2": 2.77, "asymmetry": 0.02, "Vzz_axis": "towards a neighbouring C", "isotope": "2H", "quadrupole_coupling_size_MHz": 0.191, "highest_NQR_line_MHz": 0.144}}}, "ground_state": {"method": "r²SCAN+rVV10", "program": "dft", "energy_above_hull_meV_per_atom": 97, "magnetic_order": "none"}, "notes_on_the_results": {"notes": ["In 10²¹ V/m², Vzz comes out as +45.2 (asymmetry 0.28) at Pt. That isn't given as a value, since it's what is left of large parts that cancel, on which our codes have disagreed.", "The remaining notes are on the crystal's structure and ground state.", "Its volume ends 9% smaller than in the measured structure from which it began. The calculation leaves out thermal and zero-point expansion."]}, "run_times": {"this_property": ["r²SCAN+rVV10 single point with electric field gradients (68 atoms, 75 k-points): 21 s on 16 vCPUs (AMD EPYC)."]}}